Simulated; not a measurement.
{"formula": "Cu2V3(P5TeO20)(PO4)", "space_group": "P1", "property": "effective masses", "method": {"name": "r²SCAN+U without spin–orbit coupling or phonons, as the bare bands' conductivity masses, averaged over each edge's carriers at 300 K", "program": "The DFT code and BoltzTraP2 26.3.1", "known_error": "Our tests don't cover masses that fail their checks, or that are from a gap under 0.1 eV."}, "notes": ["Carrier masses, by BoltzTraP2 on the DFT code's bands in r²SCAN+U without spin–orbit coupling, whose gap is 0.09 eV. They are averaged over the carriers in all of a band edge's valleys at 300 K, with one relaxation time. Below, k is in the reciprocal axes of the conventional cell. The figures in these notes are only a guide, and aren't given as values.", "These masses can depend strongly on the U, and with the same U two codes differed by a quarter in one of our tests. Real carriers in such a crystal may hop as small polarons, which are left out.", "The remaining notes are on the crystal's structure and ground state.", "r²SCAN binds monovalent Cu in oxides too weakly against divalent Cu and the metal, by about 0.1 eV for each Cu atom in our test against measurement. So it makes Cu₂O unstable against CuO and Cu, though the real one is stable.", "r²SCAN+U can choose the wrong magnetic order, or give one to a crystal that really has none.", "With a U, an order of the d orbitals can distort a crystal far more than it really does."], "caution": "Some of these results are doubtful; see the notes after them.", "structure": {"cell": {"a": 8.363, "b": 8.368, "c": 8.422, "alpha": 117.81, "beta": 118.77, "gamma": 91.29}, "sites": [["Cu", "1a", 0, 0, 0], ["Cu", "1a", 0.4949, 0.4356, 0.9914], ["V", "1a", 0.139, 0.7688, 0.6829], ["V", "1a", 0.3401, 0.5864, 0.2589], ["V", "1a", 0.8407, 0.0876, 0.2868], ["P", "1a", 0.0643, 0.1746, 0.7818], ["P", "1a", 0.2405, 0.3923, 0.5032], ["P", "1a", 0.408, 0.9152, 0.1807], ["P", "1a", 0.5502, 0.9416, 0.7701], ["P", "1a", 0.7379, 0.4824, 0.4593], ["P", "1a", 0.9403, 0.6651, 0.1973], ["O", "1a", 0.0136, 0.644, 0.3895], ["O", "1a", 0.0853, 0.6255, 0.1343], ["O", "1a", 0.088, 0.1938, 0.3412], ["O", "1a", 0.1213, 0.9967, 0.6958], ["O", "1a", 0.1892, 0.5327, 0.6528], ["O", "1a", 0.2197, 0.9088, 0.9981], ["O", "1a", 0.2503, 0.351, 0.9591], ["O", "1a", 0.2929, 0.4503, 0.3866], ["O", "1a", 0.3947, 0.8543, 0.7784], ["O", "1a", 0.4021, 0.7193, 0.1428], ["O", "1a", 0.41, 0.0521, 0.3868], ["O", "1a", 0.4235, 0.3707, 0.6798], ["O", "1a", 0.5209, 0.8126, 0.5523], ["O", "1a", 0.5377, 0.1383, 0.8002], ["O", "1a", 0.5756, 0.5135, 0.2913], ["O", "1a", 0.5836, 0.9988, 0.202], ["O", "1a", 0.6582, 0.4338, 0.5679], ["O", "1a", 0.7404, 0.504, 0.0153], ["O", "1a", 0.7471, 0.9708, 0.9605], ["O", "1a", 0.7969, 0.3287, 0.3336], ["O", "1a", 0.9015, 0.6755, 0.6392], ["O", "1a", 0.9086, 0.8535, 0.2394], ["O", "1a", 0.9339, 0.1985, 0.5971], ["O", "1a", 0.9599, 0.1579, 0.8838], ["Te", "1a", 0.6317, 0.2648, 0.6778]], "relaxed_in": "r²SCAN+U (U = 1 eV on V)", "starting_structure": "a calculated one from the Materials Project"}, "values": {"electron_mass_mₑ": null, "hole_mass_mₑ": null}, "ground_state": {"method": "r²SCAN+U", "program": "dft", "energy_above_hull_meV_per_atom": 41, "magnetic_order": "ferrimagnetic"}, "notes_on_the_results": {"notes": ["Electrons, whose edge lies at Γ: 4.78 mₑ at 13° from c, 12.4 at 18° from the normal to the bc plane and 36.4 at 6° from the normal to the ac plane, with a harmonic mean of 9.45. Their density-of-states mass, that of one band with both spins which would hold as many carriers as all their valleys do, is 4.46 mₑ. At the edge's own wavevector, the next band of its spin lies 0.16 eV higher. Among the states within 0.1 eV of the edge, that vertical distance falls to about 0.04 eV. The other spin's edge lies about 1.54 eV higher.", "Holes, whose edge lies at the zone-boundary point k = (0.5, −0.5, 0): 7.24 mₑ at 10° from [11−1], 19.7 at 21° from the normal to the ab plane and 41.2 at 18° from [1−10], with a harmonic mean of 14.1. Their density-of-states mass, that of one band with both spins which would hold as many carriers as all their valleys do, is 5.97 mₑ. At the edge's own wavevector, the next band of its spin lies 0.23 eV lower. Among the states within 0.1 eV of the edge, that vertical distance falls to about 0.12 eV. The other spin's edge lies about 1.31 eV lower.", "With a gap under 0.1 eV the masses are unsure, since a slight error in the levels could close it, or change a light mass greatly.", "The remaining notes are on the crystal's structure and ground state.", "The crystal's relaxation moved far from the starting structure.", "The crystal's relaxation began in space group R3 with 36 atoms in the primitive cell, and didn't keep that symmetry.", "The ground state's band edges weren't searched for again with spin–orbit coupling, so its gap with that may be too wide.", "The crystal has moments on Cu, which has no U, and in our tests on such compounds so narrow a gap in r²SCAN+U was typically a seventh of HSE06's."]}, "run_times": {"this_property": ["r²SCAN+U single point with band energies, 4 runs (36 atoms, 6×6×6 k-mesh, spin-polarised): from 3.5 min (bands at 63 k-points) to 15 min (bands at 320 k-points) on 16 vCPUs, summing to 31 min.", "BoltzTraP2, band interpolation and Boltzmann transport (36 atoms, 6 bands, 325 irreducible k-points): 5 s on 4 vCPUs (Intel Xeon).", "Together these used 8.3 vCPU-hours."]}}